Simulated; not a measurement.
{"formula": "K2Cd2SnTe4", "space_group": "C2/m", "property": "refractive index and optical absorption", "method": {"name": "r²SCAN+rVV10 by independent particles, moved to HSE06's gap, without excitons, local fields, phonons or spin–orbit coupling", "program": "dft", "known_error": "In our tests on 54 crystals with direct gaps over 1.2 eV, it missed the refractive index measured below the gap by 3% on average, while Abbe numbers were about a quarter too high, and absorption near the edge was often only half the measured."}, "notes": ["If p, d or f levels of Te form a band edge, spin–orbit coupling mixes them, which can brighten a weak or forbidden transition, though not one that parity forbids, and can shrink the spread between polarisations.", "The onsets share the error of HSE06's gap. In our tests on 150 semiconductors to which it gave 1 to 4 eV, HSE06 missed the measured gap by 0.3 eV on average, and was up to about 1 eV too narrow in ionic ones.", "Coordinates of k are in the reciprocal axes of the conventional cell.", "The remaining notes are on the crystal's structure and ground state.", "Without spin–orbit coupling, a narrow gap in r²SCAN+rVV10 of a compound of Sb, Te, Hg or Tl can be too wide as well as too narrow."], "caution": "Some of these results are doubtful; see the notes after them.", "values": {"refractive_index_at_long_wavelengths": 2.82, "electronic_permittivity": 7.96, "refractive_index_at_589_nm": 3.35, "refractive_index_at_589_nm_by_polarisation": {"nearly perpendicular to the ab plane": 3.26, "along b": 3.37, "at 10° from a": 3.41}, "birefringence_at_long_wavelengths": 0.075, "birefringence_at_589_nm": 0.148, "abbe_number": null, "onset_of_direct_absorption_at_1_per_μm_eV": 2.07, "onset_above_band_gap_eV": 0.63, "onset_of_direct_absorption_at_10_per_μm_eV": 2.53, "direct_absorption_at_589_nm_per_μm": 1.2, "efficiency_of_an_ideal_solar_cell_0.5_μm_thick_by_direct_absorption_percent": 16.1}, "structure": {"cell": {"a": 16.891, "b": 4.573, "c": 8.484, "beta": 110}, "sites": [["K", "4i", 0.1246, 0, 0.5552], ["Cd", "4i", 0.3291, 0, 0.0188], ["Sn", "2a", 0, 0, 0], ["Te", "4i", 0.2062, 0, 0.1999], ["Te", "4i", 0.4885, 0, 0.2558]], "relaxed_in": "r²SCAN+rVV10", "starting_structure": "a calculated one from the Alexandria database"}, "ground_state": {"method": "r²SCAN+rVV10", "program": "dft", "energy_above_hull_meV_per_atom": 18, "magnetic_order": "none"}, "notes_on_the_results": {"notes": ["Every transition is moved up by 0.34 eV, which makes the least direct gap 1.73 eV, as in HSE06. The band gap in HSE06 is 1.44 eV, and without phonons nothing is absorbed between the two.", "The transition across r²SCAN+rVV10's least direct gap, at a point near k = (0, 0.15, 0.5), is weak: its Kane energy 2|p|²/m is 0.12 eV, as a mean over polarisations. The first transition at that point whose mean Kane energy is 1 eV or more lies 1.28 eV higher.", "Direct absorption that is under 1 per μm, but can still matter in a thick piece, begins at the least direct gap of 1.73 eV.", "Some polarisation reaches 1 per μm at 1.84 eV, and at 2.26 eV all of them do, a spread of 0.42 eV. The first polarisation lies nearly perpendicular to the bc plane and the last along b, 90° apart.", "Up to 9 eV, the mean ε₂, smoothed by 0.1 eV, has a peak of 18 at 3.5 eV.", "Light of 589 nm lies above the direct gap, so the index there is the real part of a complex one, which we haven't tested and which can change fast with the wavelength. The mean index rises by 0.5170 from 656 to 486 nm, for an Abbe number of 4.5, which doesn't count, since the crystal absorbs at or near those wavelengths.", "Sunlight (AM1.5G) offers 31.2 mA/cm² above the band gap of 1.44 eV, of which a film 500 nm thick on a mirror, with no reflection at its front, absorbs 15.5 by direct transitions. With only the radiative loss of a perfect absorber with that gap, a film's efficiency would be 16.1%."]}, "run_times": {"this_property": ["HSE06 single point with band energies (9 atoms, 72 k-points, bands at 9 k-points): 74 s on 16 vCPUs (Intel Xeon).", "r²SCAN+rVV10 single point with independent-particle optics (9 atoms, 60 k-points, 30-point k-mesh for the optics, 121 bands, k·p interpolation between the k-points): 68 s on 4 vCPUs (Intel Xeon).", "r²SCAN+rVV10 single point with independent-particle optics (9 atoms, 60 k-points, 1 k-point for the optics, 16 empty bands): 38 s on 4 vCPUs (Intel Xeon).", "Together these used 27 vCPU-minutes."]}}